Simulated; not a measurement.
{"formula": "La2Ru3RhGe4", "space_group": "P-4m2", "property": "electric field gradients and quadrupole couplings", "method": {"name": "r²SCAN", "program": "dft", "known_error": "In our tests on 74 crystals, 83 quadrupole couplings of various elements lay typically 10% from the measured ones, and within 25% four times in five, though small ones can be far off."}, "notes": ["The gradients are for atoms at rest. Vzz is the tensor's principal value of largest size. A coupling is the size of eQVzz/h, for the isotope's tabulated quadrupole moment Q (Stone, IAEA, INDC(NDS)-0833, 2021). A site's number counts its element's sites in the structure's order."], "values": {"sites": {"La": {"Vzz_1e21_V_per_m2": -15.1, "asymmetry": 0.03, "Vzz_axis": "along c (towards a neighbouring Ge)", "isotope": "139La", "quadrupole_coupling_size_MHz": 75.4, "highest_NQR_line_MHz": 16.2}, "Ru1": {"Vzz_1e21_V_per_m2": 4.73, "asymmetry": 0.0, "isotope": "101Ru", "quadrupole_coupling_size_MHz": 52.6, "highest_NQR_line_MHz": 15.8}, "Ru2": {"Vzz_1e21_V_per_m2": 4.78, "asymmetry": 0.0, "isotope": "101Ru", "quadrupole_coupling_size_MHz": 53.1, "highest_NQR_line_MHz": 15.9}, "Ru3": {"Vzz_1e21_V_per_m2": -1.39, "asymmetry": 0.0, "isotope": "101Ru", "quadrupole_coupling_size_MHz": 15.5, "highest_NQR_line_MHz": 4.65}, "Rh": {"Vzz_1e21_V_per_m2": 0.05, "asymmetry": 0.0}, "Ge1": {"Vzz_1e21_V_per_m2": 6.2, "asymmetry": 0.54, "isotope": "73Ge", "quadrupole_coupling_size_MHz": 29.4, "highest_NQR_line_MHz": 4.78}, "Ge2": {"Vzz_1e21_V_per_m2": 8.86, "asymmetry": 0.02, "isotope": "73Ge", "quadrupole_coupling_size_MHz": 42.0, "highest_NQR_line_MHz": 7.0}}}, "structure": {"cell": {"a": 4.278, "c": 10.272}, "sites": [["La", "2g", 0, 0.5, 0.2453], ["Ru", "1a", 0, 0, 0], ["Ru", "1b", 0.5, 0.5, 0], ["Ru", "1c", 0.5, 0.5, 0.5], ["Rh", "1d", 0, 0, 0.5], ["Ge", "2g", 0, 0.5, 0.6167], ["Ge", "2g", 0, 0.5, 0.887]], "relaxed_in": "r²SCAN", "starting_structure": "a guess, made by putting other elements into another crystal's structure, and relaxing or resizing it with learned potentials"}, "ground_state": {"method": "r²SCAN", "program": "dft", "energy_above_hull_meV_per_atom": 0, "magnetic_order": "none"}, "notes_on_the_results": {"notes": ["At Ru1, Ru2, Ru3, Rh, Ge1 and Ge2, a coarser mesh of k-points may change the gradient by up to a quarter, or by 0.04 × 10²¹ V/m² where it is small."]}, "run_times": {"this_property": ["r²SCAN single point with electric field gradients (10 atoms, 2,250 k-points): 29 s on 16 vCPUs (AMD EPYC).", "r²SCAN single point with electric field gradients (10 atoms, 968 k-points): 66 s on 4 vCPUs (AMD EPYC).", "Together these used 12 vCPU-minutes."]}}